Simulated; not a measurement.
{"material": "amorphous SiO₂/largely crystalline HfO₂ with an oxide layer of Bi", "family": "dipole layers between amorphous silica and largely crystalline hafnia", "design": {"dopant": "Bi", "codopant": null, "share": 50}, "added_cations_1e14_per_cm2": {"Bi": 7.26}, "method": "Learned potentials made this structure. NEP89 quenched the two films, and PET-MAD relaxed them, and then, with every mass set to 25 u, melted the middle of the stack at 5000 K, held it at 3200 K for 4.5 ps, cooled it to 1400 K in 9 ps and then to 100 K, and relaxed it. r²SCAN at 500 eV (PAW, Γ point, dipole correction) then relaxed it for up to 12 steps, towards 0.12 eV/Å. Atoms tagged 0 stayed where the potentials put them, and those tagged 2 moved as one body. The undoped stacks' and crystalline oxides' values were calculated beforehand in the DFT code, with the same PAW files. A threshold shift is the vacuum step of a blank, which is the same stack with a layer of HfO₂, less this stack's.", "check_against_measurements": "This method missed its check: for six elements, differences between mean shifts were 0.32 V off, where 0.25 was allowed and predicting no change gives 0.44. That supports a large change's direction, and not its size. The other quantities are unchecked. No measured shift was compared for Bi.", "limits": "There is no silicon channel, gate metal or fixed charge, and the layer was put at the interface by hand. The potentials have no explicit long-range electrostatics. PET-MAD's energies favour large dipoles more than r²SCAN's do, so it probably exaggerates differences between layers. The slab's free faces can set its gap. The melt's height is fixed by an assumed volume for each oxide, which the added thickness mostly repeats.", "note": "This is one small glass. Its step scatters from glass to glass by 0.6 to 1.2 V, depending on the layer, so only the mean of many is a prediction. A state's shares are as the DFT code divides it among the atoms, and another division would give other shares.", "zero_of_the_shifts": "The blank only adds HfO₂ to HfO₂, which should shift nothing, yet its vacuum step lies 0.26 ± 0.05 V from that of the stack with no layer, for an unknown cause. So the zero of these shifts is unsure by about that much, and those from the blank were mostly more negative than the measured ones.", "threshold_shift_of_all_cells_V": {"mean": -0.673, "standard_error": 0.064, "cells": 128, "mean_from_the_stack_with_no_layer": -0.408}, "r2SCAN": {"vacuum_step_hafnia_less_silica_eV": -0.645, "slab_gap_eV": 3.415, "highest_filled_state_shares": {"O": 0.82, "Si": 0.0, "Hf": 0.04, "Bi": 0.14}, "lowest_empty_state_shares": {"O": 0.44, "Si": 0.01, "Hf": 0.03, "Bi": 0.52}, "threshold_shift_V": -0.103, "largest_force_left_eV_per_angstrom": 0.392, "dopants": {"Bi": {"effective_coordination_number": 3.59, "oxygen_bond_angstrom": 2.172, "share_of_its_oxygens_on_Si": 0.4, "share_of_its_oxygens_on_Hf": 0.68}}, "Si_O_Si_bridges": 42, "oxygens_on_one_Si": 12, "O_O_bonds": 0}, "structure_from_the_learned_potentials": {"cell_angstrom": [10.5, 10.5, 30.0], "elements": "O Si Si O Si Si O O O O O O O O Si Si O Si O O Si O Si O O O O O O O O O Si Si Si Si O Si O O O O O O O O O Si Si Si O O Si O Si Si Si O O Si O Si O O O O O O O O Si O O O O Hf O Hf Hf O O Hf O O Hf O O O O O O O O O Hf O O O O Hf Hf O Hf Hf Hf O O Hf O Hf O O Hf Hf Hf O Hf O Hf Hf O Hf O O O O O O O O O O O O Hf O O Hf O O Hf Hf O O Bi Bi O Bi O Bi O Bi O O O O Bi O O Bi O O Bi O", "tags": "00111101010010011110101010000111100000111001111110000100010111100000100121211221211121122222111212121221122221222221121211111112212111122221121211111111111111111111", "positions_angstrom": [[3.792, 8.636, 7.862], [7.759, 6.128, 6.129], [9.818, 1.105, 9.668], [5.682, 9.255, 12.466], [10.38, 8.786, 9.035], [1.593, 10.085, 11.018], [2.529, 9.743, 5.933], [4.03, 5.261, 10.049], [0.84, 8.974, 7.736], [9.584, 7.416, 9.07], [9.82, 1.981, 8.264], [0.315, 0.647, 6.244], [0.869, 8.772, 10.335], [5.934, 2.507, 5.838], [5.158, 8.145, 8.603], [5.974, 0.273, 11.939], [9.265, 2.257, 13.584], [3.179, 1.117, 9.288], [0.413, 4.54, 13.69], [5.305, 6.587, 8.221], [9.601, 7.421, 16.059], [7.894, 6.068, 7.74], [3.868, 5.393, 11.652], [7.062, 10.428, 5.793], [5.884, 2.706, 10.266], [6.581, 5.103, 5.681], [7.075, 1.338, 7.991], [5.059, 8.904, 5.555], [7.426, 7.683, 5.72], [5.054, 8.27, 10.181], [1.571, 9.658, 12.576], [6.341, 0.206, 10.337], [4.524, 2.62, 11.228], [0.003, 4.905, 6.268], [1.467, 10.311, 7.018], [2.9, 5.617, 6.062], [6.392, 8.9, 7.86], [5.436, 4.038, 6.146], [2.346, 5.476, 12.121], [4.721, 6.667, 12.211], [8.864, 1.719, 10.854], [0.161, 3.307, 6.114], [8.515, 2.015, 5.942], [4.512, 3.958, 12.144], [0.549, 7.568, 16.926], [0.745, 0.9, 10.474], [3.194, 2.443, 10.291], [8.758, 1.214, 12.462], [6.082, 1.396, 9.254], [7.073, 1.446, 6.372], [10.377, 5.223, 7.867], [4.625, 1.343, 8.57], [3.629, 8.592, 6.226], [8.919, 5.067, 10.072], [6.535, 8.962, 6.222], [9.963, 1.967, 6.644], [4.356, 5.309, 8.486], [9.895, 8.561, 14.904], [9.2, 5.596, 5.547], [1.811, 5.316, 13.668], [3.048, 10.355, 10.326], [5.702, 7.863, 11.606], [9.406, 10.085, 9.192], [1.372, 5.433, 5.594], [4.016, 4.548, 5.475], [2.956, 5.472, 7.687], [5.168, 4.098, 7.761], [2.117, 0.875, 8.091], [9.369, 10.233, 12.531], [3.246, 7.139, 5.654], [9.157, 5.873, 8.72], [7.146, 1.013, 12.755], [4.247, 7.469, 24.525], [7.774, 1.23, 20.603], [0.75, 10.284, 24.48], [6.035, 0.06, 20.328], [6.025, 1.524, 18.699], [0.749, 3.664, 22.99], [4.25, 8.915, 23.003], [0.775, 3.938, 20.83], [6.001, 5.079, 22.509], [7.737, 2.716, 19.237], [4.22, 9.216, 20.78], [7.807, 9.176, 20.854], [4.248, 3.663, 22.992], [9.542, 6.675, 18.908], [8.264, 2.933, 16.158], [6.001, 10.329, 22.519], [0.748, 5.029, 24.465], [7.747, 10.283, 24.48], [7.751, 5.03, 24.465], [2.499, 5.078, 22.509], [9.537, 9.212, 18.883], [4.213, 3.443, 17.044], [2.483, 0.098, 20.34], [7.746, 2.225, 24.521], [7.678, 6.48, 20.552], [7.746, 7.47, 24.524], [4.7, 1.286, 12.147], [5.998, 6.325, 24.095], [7.861, 7.948, 19.086], [4.247, 2.223, 24.523], [0.749, 8.917, 23.006], [2.46, 5.361, 20.424], [6.028, 5.323, 20.359], [2.5, 2.549, 22.708], [9.499, 7.802, 22.714], [7.749, 8.916, 23.004], [9.498, 10.329, 22.524], [9.141, 4.188, 14.468], [5.998, 7.802, 22.712], [2.498, 10.33, 22.521], [9.498, 6.324, 24.095], [9.497, 1.082, 24.104], [2.498, 6.325, 24.095], [0.723, 9.189, 20.875], [9.504, 5.327, 20.413], [0.749, 2.226, 24.52], [9.488, 0.025, 20.388], [5.998, 1.078, 24.102], [2.922, 4.571, 14.564], [0.701, 7.874, 19.216], [9.36, 1.403, 18.576], [3.663, 6.799, 16.404], [7.728, 3.935, 20.884], [4.318, 6.422, 20.437], [0.667, 2.742, 16.97], [9.498, 2.55, 22.71], [4.253, 10.281, 24.477], [9.468, 3.886, 18.992], [4.25, 5.029, 24.466], [2.304, 6.631, 18.818], [0.736, 6.475, 20.757], [2.547, 1.537, 18.856], [0.772, 2.702, 19.098], [9.5, 5.078, 22.508], [5.997, 2.55, 22.709], [7.748, 3.664, 22.991], [2.499, 7.804, 22.713], [4.265, 3.916, 20.814], [4.274, 2.673, 19.161], [2.499, 1.08, 24.103], [4.309, 1.186, 20.577], [0.749, 7.47, 24.524], [5.928, 3.03, 15.841], [9.708, 1.378, 16.451], [6.26, 6.612, 18.371], [4.163, 7.986, 18.941], [6.469, 4.951, 15.613], [10.282, 8.402, 12.816], [0.665, 1.208, 20.493], [2.214, 8.174, 15.683], [7.172, 7.227, 11.496], [6.109, 3.971, 18.888], [6.249, 9.253, 18.828], [7.982, 4.816, 13.096], [7.201, 5.08, 11.232], [9.385, 5.919, 15.512], [1.581, 6.881, 14.172], [2.528, 4.764, 16.692], [2.251, 9.291, 18.794], [2.459, 3.995, 18.921], [6.177, 6.891, 16.285], [8.225, 7.824, 16.871]]}, "structure_after_r2SCAN": {"cell_angstrom": [10.5, 10.5, 30.0], "elements": "O Si Si O Si Si O O O O O O O O Si Si O Si O O Si O Si O O O O O O O O O Si Si Si Si O Si O O O O O O O O O Si Si Si O O Si O Si Si Si O O Si O Si O O O O O O O O Si O O O O Hf O Hf Hf O O Hf O O Hf O O O O O O O O O Hf O O O O Hf Hf O Hf Hf Hf O O Hf O Hf O O Hf Hf Hf O Hf O Hf Hf O Hf O O O O O O O O O O O O Hf O O Hf O O Hf Hf O O Bi Bi O Bi O Bi O Bi O O O O Bi O O Bi O O Bi O", "tags": "00111101010010011110101010000111100000111001111110000100010111100000100121211221211121122222111212121221122221222221121211111112212111122221121211111111111111111111", "positions_angstrom": [[3.792, 8.636, 7.862], [7.759, 6.128, 6.129], [9.798, 1.105, 9.665], [5.564, 9.257, 12.463], [10.374, 8.792, 9.025], [1.589, 10.104, 10.998], [2.529, 9.743, 5.933], [4.058, 5.253, 10.036], [0.84, 8.974, 7.736], [9.578, 7.424, 9.052], [9.82, 1.981, 8.264], [0.315, 0.647, 6.244], [0.88, 8.789, 10.304], [5.934, 2.507, 5.838], [5.158, 8.145, 8.603], [5.913, 0.255, 11.919], [9.179, 2.217, 13.564], [3.178, 1.129, 9.282], [0.269, 4.529, 13.604], [5.305, 6.587, 8.221], [9.835, 7.525, 15.856], [7.894, 6.068, 7.74], [3.773, 5.379, 11.619], [7.062, 10.428, 5.793], [5.871, 2.705, 10.271], [6.581, 5.103, 5.681], [7.075, 1.338, 7.991], [5.059, 8.904, 5.555], [7.426, 7.683, 5.72], [5.031, 8.26, 10.175], [1.568, 9.664, 12.546], [6.304, 0.194, 10.324], [4.496, 2.632, 11.223], [0.003, 4.905, 6.268], [1.467, 10.311, 7.018], [2.9, 5.617, 6.062], [6.392, 8.9, 7.86], [5.436, 4.038, 6.146], [2.2, 5.436, 11.892], [4.567, 6.683, 12.198], [8.817, 1.722, 10.819], [0.161, 3.307, 6.114], [8.515, 2.015, 5.942], [4.46, 3.975, 12.12], [0.837, 7.494, 16.61], [0.731, 0.91, 10.456], [3.179, 2.458, 10.268], [8.709, 1.183, 12.415], [6.078, 1.4, 9.256], [7.073, 1.446, 6.372], [10.377, 5.223, 7.867], [4.625, 1.343, 8.57], [3.629, 8.592, 6.226], [8.912, 5.102, 10.084], [6.535, 8.962, 6.222], [9.963, 1.967, 6.644], [4.356, 5.309, 8.486], [10.076, 8.718, 14.76], [9.2, 5.596, 5.547], [1.678, 5.249, 13.451], [3.048, 10.37, 10.32], [5.598, 7.848, 11.629], [9.396, 10.086, 9.176], [1.372, 5.433, 5.594], [4.016, 4.548, 5.475], [2.956, 5.472, 7.687], [5.168, 4.098, 7.761], [2.117, 0.875, 8.091], [9.369, 10.23, 12.422], [3.246, 7.139, 5.654], [9.157, 5.873, 8.72], [7.11, 0.942, 12.737], [4.694, 7.423, 24.173], [8.134, 1.189, 19.989], [1.197, 10.237, 24.128], [6.49, -0.063, 20.044], [6.454, 1.602, 17.793], [1.196, 3.617, 22.638], [4.697, 8.869, 22.651], [1.205, 3.901, 20.49], [6.448, 5.032, 22.157], [8.234, 2.726, 18.678], [4.639, 9.159, 20.422], [8.254, 9.165, 20.54], [4.696, 3.616, 22.641], [9.932, 6.619, 18.575], [8.692, 2.704, 16.279], [6.448, 10.282, 22.167], [1.195, 4.983, 24.114], [8.194, 10.237, 24.128], [8.198, 4.984, 24.114], [2.946, 5.031, 22.158], [9.968, 9.172, 18.581], [4.529, 3.259, 16.636], [2.934, 0.022, 19.977], [8.194, 2.179, 24.169], [8.111, 6.446, 20.284], [8.194, 7.424, 24.172], [4.668, 1.297, 12.137], [6.445, 6.279, 23.744], [8.277, 7.909, 18.809], [4.694, 2.177, 24.172], [1.196, 8.871, 22.654], [2.914, 5.34, 20.086], [6.477, 5.267, 20.032], [2.947, 2.502, 22.356], [9.946, 7.756, 22.362], [8.196, 8.87, 22.652], [9.945, 10.283, 22.172], [9.004, 4.134, 14.422], [6.445, 7.756, 22.361], [2.945, 10.283, 22.169], [9.945, 6.278, 23.744], [9.944, 1.036, 23.753], [2.946, 6.279, 23.744], [1.183, 9.151, 20.517], [9.923, 5.271, 20.072], [1.196, 2.179, 24.168], [9.956, 0.009, 20.044], [6.445, 1.032, 23.75], [2.848, 4.45, 14.205], [1.113, 7.812, 18.874], [10.018, 1.335, 18.289], [3.99, 6.715, 15.902], [8.206, 3.866, 20.474], [4.767, 6.387, 20.068], [1.202, 2.727, 16.655], [9.945, 2.504, 22.358], [4.7, 10.235, 24.125], [9.945, 3.863, 18.604], [4.697, 4.983, 24.114], [2.734, 6.598, 18.462], [1.163, 6.433, 20.409], [2.964, 1.474, 18.534], [1.232, 2.635, 18.823], [9.947, 5.031, 22.156], [6.444, 2.504, 22.357], [8.194, 3.618, 22.639], [2.946, 7.757, 22.361], [4.7, 3.876, 20.476], [4.68, 2.693, 18.75], [2.946, 1.034, 23.751], [4.886, 1.146, 20.049], [1.196, 7.423, 24.172], [6.316, 2.442, 15.796], [10.279, 1.308, 16.148], [6.737, 6.478, 18.081], [4.587, 7.914, 18.525], [7.068, 4.45, 15.502], [10.295, 8.395, 12.713], [1.151, 1.169, 20.255], [2.541, 8.071, 15.333], [7.064, 7.206, 11.584], [6.516, 3.891, 18.58], [6.662, 9.201, 18.524], [7.952, 4.742, 12.944], [7.132, 5.084, 11.148], [9.242, 6.099, 15.278], [1.543, 6.818, 13.948], [2.88, 4.631, 16.327], [2.671, 9.241, 18.423], [2.924, 3.944, 18.619], [6.831, 6.503, 15.978], [8.508, 7.976, 16.695]]}, "run_times": ["melt and quench of 2 cells with the learned potential PET-MAD, 64 runs (164 atoms): 2,056 to 6,137 s each on 4 vCPUs (AMD EPYC, Intel Xeon).", "r²SCAN relaxation, 128 runs (164 atoms): 102 to 1,683 s each on 16 vCPUs (AMD EPYC, Intel Xeon).", "HSE06 single point, 4 runs (164 atoms): 392 to 1,036 s each on 16 vCPUs (AMD EPYC, Intel Xeon)."]}